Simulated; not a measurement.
{"series": "Loss of SiH3 from Ti(SiH3)Z3 as a radical, in the gas", "what_changes": "the ligand Z, which stays", "about": "These values are gathered from the members' own records, and the series may have further members that aren't given here. A pair of members is compared in the methods that have both. The methods disagree on it if two put it in opposite orders, each by more than any stated margin, and it's otherwise too close to tell if one is within that margin. Signs are counted likewise. A percentage is null where the mean size is within the margin. Agreement between methods doesn't show that they're right.", "quantities": [{"quantity": "the reaction's enthalpy at 298 K, in kJ/mol", "methods_and_checks": ["Single points, in Gaussian bases, on PBE0-D3(BJ) structures, with shared vibrational and spin–orbit terms. CCSD(T) is in a triple-zeta basis, with MP2's correction to quadruple zeta. A member may never have been made. The check that follows covers only the members that are marked as within it. On 30 measured transition metals' bond enthalpies (nearly all to F, Cl or methyl, and none of them to Zr or Hf), ωB97M-V is off by a mean of 18 kJ/mol (4.8%), and passes the marks that were set beforehand."], "members": [{"member": "Ti(SiH3)4 (Z = SiH3, silyl)", "note": "In PBE0-D3(BJ), Ti(SiH3)4 has a rearranged form, with 1 Si–Si bond formed, that is about 28 kJ/mol lower. The values are for the intact form.", "ωB97M-V": 151.2, "PBE0-D3(BJ)": 158.6, "r²SCAN-D4": 171.3, "ωB97M(2)": 173.4, "CCSD(T)": 175.2}, {"member": "Ti(SiH3)Cl3 (Z = Cl)", "ωB97M-V": 155.5, "PBE0-D3(BJ)": 158.5, "r²SCAN-D4": 170.7, "ωB97M(2)": 171.8, "CCSD(T)": 173.6}, {"member": "Ti(SiH3)(NMe2)3 (Z = NMe2, dimethylamido)", "ωB97M-V": 235.1, "PBE0-D3(BJ)": 237.3, "r²SCAN-D4": 242.1, "ωB97M(2)": 255.3, "CCSD(T)": 257.5}, {"member": "Ti(SiH3)(OMe)3 (Z = OMe, methoxo)", "ωB97M-V": 193.9, "PBE0-D3(BJ)": 196.6, "r²SCAN-D4": 205.1, "ωB97M(2)": 207.5, "CCSD(T)": 208.8}], "agreement": {"margin": 4.0, "all methods": {"on_each_member's_sign": {"agree": 4, "disagree": 0}, "on_each_pair's_order": {"agree": 5, "disagree": 0, "too_close_to_tell": 1}}, "PBE0-D3(BJ) against ωB97M-V": {"on_each_member's_sign": {"agree": 4, "disagree": 0}, "on_each_pair's_order": {"agree": 5, "disagree": 0, "too_close_to_tell": 1}, "mean_difference": 3.83, "mean_absolute_difference_as_percent_of_the_mean_size": 2.1, "mean_absolute_difference_in_changes_between_members_as_percent_of_their_mean_size": 5.5}, "r²SCAN-D4 against ωB97M-V": {"on_each_member's_sign": {"agree": 4, "disagree": 0}, "on_each_pair's_order": {"agree": 5, "disagree": 0, "too_close_to_tell": 1}, "mean_difference": 13.4, "mean_absolute_difference_as_percent_of_the_mean_size": 7.3, "mean_absolute_difference_in_changes_between_members_as_percent_of_their_mean_size": 14.9}, "ωB97M(2) against ωB97M-V": {"on_each_member's_sign": {"agree": 4, "disagree": 0}, "on_each_pair's_order": {"agree": 5, "disagree": 0, "too_close_to_tell": 1}, "mean_difference": 18.1, "mean_absolute_difference_as_percent_of_the_mean_size": 9.8, "mean_absolute_difference_in_changes_between_members_as_percent_of_their_mean_size": 10.2}, "CCSD(T) against ωB97M-V": {"on_each_member's_sign": {"agree": 4, "disagree": 0}, "on_each_pair's_order": {"agree": 5, "disagree": 0, "too_close_to_tell": 1}, "mean_difference": 19.9, "mean_absolute_difference_as_percent_of_the_mean_size": 10.8, "mean_absolute_difference_in_changes_between_members_as_percent_of_their_mean_size": 10.9}}}, {"quantity": "the length of the bond that breaks, in Å", "methods_and_checks": ["Relaxed in PBE0-D3(BJ), in the DFT code. On 33 measured gas-phase bond lengths, PBE0-D3(BJ) is off by a mean of 0.009 Å (0.5%), and passes the marks that were set beforehand."], "members": [{"member": "Ti(SiH3)4 (Z = SiH3, silyl)", "PBE0-D3(BJ)": 2.6}, {"member": "Ti(SiH3)Cl3 (Z = Cl)", "PBE0-D3(BJ)": 2.555}, {"member": "Ti(SiH3)(NMe2)3 (Z = NMe2, dimethylamido)", "PBE0-D3(BJ)": 2.607}, {"member": "Ti(SiH3)(OMe)3 (Z = OMe, methoxo)", "PBE0-D3(BJ)": 2.58}]}]}